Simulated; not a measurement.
{"material": "amorphous Si₂₅Te₅₀S₂₅", "nominal_atomic_percent": {"S": 25.0, "Si": 25.0, "Te": 50.0}, "how_its_cells_were_made": "A learned potential (a NEP) cooled 6 melts of about 100 atoms (starting temperature 1200 K) at 0.7 K/ps, under 0.3 GPa, and another, PET-MAD, annealed them. VASP, in r²SCAN+rVV10 without spin, then relaxed each glass's atoms and volume at 0 K. The melts were cooled under a load, which was chosen to bring six trial glasses near their measured densities. So fast a quench leaves more disorder than a real glass has, and the composition may really crystallise or unmix.", "cells": 6, "density": {"method": "The volume that VASP's r²SCAN+rVV10 gave after the learned potential's quench.", "known_error": "It was about 4% under the measured density in 32 chalcogenide glasses and films.", "g_per_cm3": 3.9}, "thermal_conductivity": {"method": "Calculated by the harmonic theory of Allen and Feldman, in r²SCAN+rVV10 without spin, by our plane-wave PAW DFT code. That relaxed each cell's atoms again at its volume, to 0.003 eV/Å, and found its force constants by perturbation theory, at 300 eV and Γ. They were interpolated to 4×4×4 wavevectors, with the long-ranged forces of the Born charges. Those forces are left out in cells 1, 3 and 5, where the filled and empty levels at that k-point, which may be a defect's, lie within 0.5 eV, and the levels there are smeared by 0.05 eV. A mode's diffusivity sums its couplings to the others by the heat flux, and we gave that sum's delta function a Gaussian's standard deviation of 0.43 to 0.47 meV, which is four spacings of the lower half of the modes. The modes have Bose–Einstein statistics, and the structure is frozen at every temperature. Anharmonicity, the long free paths of sound waves, any electrons' heat and a film's interfaces are left out.", "known_error": "It usually reads low, and it failed its check on changes. For about 35 chalcogenide glasses and films at room temperature, it gave a median of about 0.75 of the measured value, and 0.6 to 1.15 for eight in ten. Most bulk selenides read about 0.7, as did Ge₂Sb₂Te₅, the best-measured film, while one laboratory's films and two Te-rich glasses mostly read high. It followed the changes among bulk Ge–Ga–Se glasses, but among like tellurides it did worse than assuming none. Other temperatures are unchecked, and many such glasses soften or crystallise below 600 K.", "numerical_tests": "In tests on about ten chalcogenide cells, another k-point moved the value at 300 K by up to 4%, and the recommended 500 eV by about 1% at most. Leaving out the Born charges' forces lowered it by 2 to 6%. VASP's force constants, with our own sum, gave 7% more in one cell. Twice the atoms moved GeSe₂'s by −1 ± 3%.", "cautions": ["Some of these results are doubtful; see the notes after them."], "at_300_k_w_per_m_k": 0.118, "its_standard_error_over_the_cells": 0.002, "by_cell_at_300_k_w_per_m_k": {"1": 0.119, "2": 0.119, "3": 0.126, "4": 0.109, "5": 0.115, "6": 0.121}, "thermal_diffusivity_at_300_k_mm2_per_s": 0.107, "by_temperature_w_per_m_k": {"100 K": 0.107, "150 K": 0.112, "200 K": 0.115, "250 K": 0.117, "300 K": 0.118, "400 K": 0.119, "500 K": 0.12, "600 K": 0.12}, "notes_on_the_results": {"cautions": ["In cell 1, some interpolated modes away from Γ are imaginary, and are left out."]}}, "minimum_thermal_conductivity": {"method": "Cahill and Pohl's formula, for comparison, with the speeds of sound from Voigt's averages of VASP's r²SCAN+rVV10 elastic constants. For those a learned potential proposed how the ions follow a strain.", "known_error": "It reads high. For about 35 chalcogenides, the value at 300 K was a median 1.3 times the measured one, and 1.1 to 2.1 for eight in ten. Such cells' Young's moduli average about 14% under the measured ones, so the speeds are probably a little low.", "longitudinal_and_transverse_speeds_km_per_s": [2.21, 1.2], "at_300_k_w_per_m_k": 0.24, "at_high_temperature_w_per_m_k": 0.25}, "thermodynamics": {"method": "Our harmonic sums over the same r²SCAN+rVV10 modes of our DFT code, at constant volume.", "known_error": "They weren't checked against measurements. They leave out anharmonicity, expansion, the glass transition and the configurational entropy.", "heat_capacity_j_per_g_k": {"100 K": 0.193, "150 K": 0.232, "200 K": 0.257, "250 K": 0.273, "300 K": 0.284, "400 K": 0.297, "500 K": 0.303, "600 K": 0.307}, "vibrational_entropy_at_300_k_j_per_k_and_mole_of_atoms": 38.1, "zero_point_energy_mev_per_atom": 36.3}, "vibrations": {"method": "Our sums over the same harmonic r²SCAN+rVV10 modes and Allen–Feldman diffusivities of our DFT code, with the cells pooled. A participation ratio is 1 where all atoms share a mode's energy equally.", "known_error": "They weren't checked against measurements. In four cells of various glasses, VASP's wavenumbers agreed within about 5 cm⁻¹ (root mean square). So small a cell describes the lowest band poorly, and overstates a localised mode's participation ratio.", "columns": ["per cent of the modes", "their mean diffusivity in mm²/s", "per cent of the conductivity at 300 K", "their mean participation ratio at Γ", "per cent of the infrared intensity at Γ, by the Born charges of cells 2, 4 and 6"], "by_wavenumber_per_cm": {"0 to 50": [17.6, 0.283, 52.1, 0.31, 1.0], "50 to 100": [22.2, 0.138, 31.7, 0.31, 3.0], "100 to 150": [13.4, 0.058, 7.9, 0.21, 2.4], "150 to 200": [12.6, 0.026, 3.3, 0.12, 2.1], "200 to 250": [4.8, 0.011, 0.5, 0.1, 0.8], "250 to 300": [2.6, 0.005, 0.1, 0.09, 1.2], "300 to 350": [4.4, 0.017, 0.6, 0.06, 9.9], "350 to 400": [5.3, 0.025, 1.1, 0.07, 12.1], "400 to 450": [5.5, 0.022, 0.9, 0.09, 29.0], "450 to 500": [4.8, 0.037, 1.2, 0.1, 22.9], "500 to 550": [3.8, 0.018, 0.4, 0.09, 10.1], "550 to 600": [2.8, 0.007, 0.1, 0.07, 5.3], "600 to 650": [0.1, 0.004, 0.0, 0.06, 0.0]}}, "dielectric_response": {"method": "Perturbation theory in r²SCAN+rVV10 by our DFT code, on one shifted k-point, with the ions' part from the harmonic modes at Γ. One soft mode can dominate that part in a cell, so these are medians over cells 2, 4 and 6.", "known_error": "These weren't checked against measurements, and defect levels in a quenched cell's gap can inflate them. In 99 chalcogenide cells the electronic constant was a median 6% above that of a method in VASP, and the static one 9%.", "electronic_dielectric_constant": 7.37, "static_dielectric_constant": 10.8, "mean_born_charges_e": {"S": -1.55, "Si": 2.29, "Te": -0.37}}, "run_times": ["r²SCAN+rVV10 relaxation, perturbation theory and Allen–Feldman sums in our DFT code, 3 runs (100 atoms): 723 to 997 s each on 16 vCPUs (AMD EPYC).", "r²SCAN+rVV10 relaxation, perturbation theory with a field and Allen–Feldman sums in our DFT code, 3 runs (100 atoms): 802 to 999 s each on 16 vCPUs (AMD EPYC)."]}